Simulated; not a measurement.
{"formula": "CoFe2O4", "space_group": "Fd-3m", "property": "shifts of the vibrations at Γ with pressure", "method": {"name": "harmonic modes at Γ, from force constants by displacements in r²SCAN+U, in cells with 2% less and more volume, with the shape and atoms relaxed, in the same magnetic order", "program": "The DFT code, with our own scripts for the modes and their slopes", "known_error": "We haven't tested a magnet's slopes against measurement, but in 14 insulators without moments, half of 62 measured slopes, all under 10 cm⁻¹ per GPa, were met within 0.4."}, "notes": ["A Grüneisen parameter is −d ln ν/d ln V, and a slope is that times the frequency over the bulk modulus, both at zero pressure and 0 K.", "In our tests, two codes' Grüneisen parameters differed by up to 0.15 for lines above 170 cm⁻¹, and mostly by up to 0.4 for those from 90 to 150, and none under 90 was compared. For a line near 90 cm⁻¹ that pressure softens fast, they were −5.9 and −4.4.", "Polar modes are taken at their transverse frequencies.", "The remaining notes are on the crystal's structure and ground state.", "In our tests on oxides, the gap in r²SCAN with a U missed measured ones by 0.5 eV on average, and was about as often too wide as too narrow.", "r²SCAN+U can choose the wrong magnetic order, or give one to a crystal that really has none."], "caution": "The crystal's structure or ground state is in some doubt; see the notes after the results.", "structure": {"origin_choice": 2, "cell": {"a": 8.453}, "sites": [["Co", "8a", 0.125, 0.125, 0.125], ["Fe", "16d", 0.5, 0.5, 0.5], ["O", "32e", 0.2598, 0.2598, 0.2598]], "relaxed_in": "r²SCAN+U (U = 2.3 eV on Co and 2.5 eV on Fe)", "starting_structure": "a calculated one from the Materials Project"}, "values": {"highest_mode_slope_cm-1_per_GPa": 4.6, "highest_mode_gruneisen_parameter": 1.28, "least_gruneisen_parameter_of_modes_from_50_cm-1": -0.2, "modes": [{"frequency_cm-1": 126, "symmetry": "T2u", "allowed_in": "neither Raman nor infrared", "gruneisen_parameter": -0.2, "slope_cm-1_per_GPa": -0.2, "kinetic_energy_and_motion": "Fe 92%"}, {"frequency_cm-1": 185, "symmetry": "T1u", "allowed_in": "infrared", "gruneisen_parameter": 0.52, "slope_cm-1_per_GPa": 0.5, "kinetic_energy_and_motion": "Co 49%, Fe 42%"}, {"frequency_cm-1": 191, "symmetry": "T2g", "allowed_in": "Raman", "gruneisen_parameter": 0.93, "slope_cm-1_per_GPa": 1.0, "kinetic_energy_and_motion": "Co 91%"}, {"frequency_cm-1": 218, "symmetry": "Eu", "allowed_in": "neither Raman nor infrared", "gruneisen_parameter": 1.36, "slope_cm-1_per_GPa": 1.6, "kinetic_energy_and_motion": "Fe 99%"}, {"frequency_cm-1": 319, "symmetry": "T1u", "allowed_in": "infrared", "gruneisen_parameter": 2.03, "slope_cm-1_per_GPa": 3.5, "kinetic_energy_and_motion": "O 49%, Fe 38%; stretches Fe–O"}, {"frequency_cm-1": 330, "symmetry": "T1g", "allowed_in": "neither Raman nor infrared", "gruneisen_parameter": 1.44, "slope_cm-1_per_GPa": 2.6, "kinetic_energy_and_motion": "O 100%; stretches Fe–O"}, {"frequency_cm-1": 351, "symmetry": "Eg", "allowed_in": "Raman", "gruneisen_parameter": 1.2, "slope_cm-1_per_GPa": 2.3, "kinetic_energy_and_motion": "O 100%; stretches Fe–O"}, {"frequency_cm-1": 358, "symmetry": "T1u", "allowed_in": "infrared", "gruneisen_parameter": 1.04, "slope_cm-1_per_GPa": 2.0, "kinetic_energy_and_motion": "Fe 60%, O 29%"}, {"frequency_cm-1": 368, "symmetry": "T2u", "allowed_in": "neither Raman nor infrared", "gruneisen_parameter": 1.7, "slope_cm-1_per_GPa": 3.4, "kinetic_energy_and_motion": "O 92%; stretches Fe–O"}, {"frequency_cm-1": 422, "symmetry": "A2u", "allowed_in": "neither Raman nor infrared", "gruneisen_parameter": 0.83, "slope_cm-1_per_GPa": 1.9, "kinetic_energy_and_motion": "Fe 97%"}, {"frequency_cm-1": 465, "symmetry": "T2g", "allowed_in": "Raman", "gruneisen_parameter": 1.92, "slope_cm-1_per_GPa": 4.9, "kinetic_energy_and_motion": "O 93%"}, {"frequency_cm-1": 477, "symmetry": "Eu", "allowed_in": "neither Raman nor infrared", "gruneisen_parameter": 1.08, "slope_cm-1_per_GPa": 2.8, "kinetic_energy_and_motion": "O 99%; stretches Fe–O"}, {"frequency_cm-1": 526, "symmetry": "T1u", "allowed_in": "infrared", "gruneisen_parameter": 2.03, "slope_cm-1_per_GPa": 5.8, "kinetic_energy_and_motion": "O 86%; stretches Fe–O and Co–O"}, {"frequency_cm-1": 571, "symmetry": "T2g", "allowed_in": "Raman", "gruneisen_parameter": 1.27, "slope_cm-1_per_GPa": 4.0, "kinetic_energy_and_motion": "O 99%; stretches Fe–O"}, {"frequency_cm-1": 636, "symmetry": "A2u", "allowed_in": "neither Raman nor infrared", "gruneisen_parameter": 1.47, "slope_cm-1_per_GPa": 5.1, "kinetic_energy_and_motion": "O 97%; stretches Fe–O and Co–O"}, {"frequency_cm-1": 659, "symmetry": "A1g", "allowed_in": "Raman", "gruneisen_parameter": 1.28, "slope_cm-1_per_GPa": 4.6, "kinetic_energy_and_motion": "O 100%; stretches Co–O and Fe–O"}], "bulk_modulus_GPa": 183}, "measured": ["Measured: bulk modulus 185.7 GPa (single crystal, from measured single-crystal elastic constants).", "Measured: bulk modulus 179.4 GPa (inverse spinel, 298 K, reciprocal of measured compressibility)."], "ground_state": {"method": "r²SCAN+U", "program": "dft", "energy_above_hull_meV_per_atom": 11, "magnetic_order": "ferrimagnetic"}, "notes_on_the_results": {"notes": ["A separate calculation of its harmonic spectrum, by frozen waves, found no imaginary mode at its own wavevectors.", "The remaining notes are on the crystal's structure and ground state.", "The crystal lies 11 meV per atom above another structure of this formula, one from the Materials Project in space group Imma."]}, "run_times": {"this_property": ["r²SCAN+U relaxation in a fixed cell, 3 runs (14 atoms, 7×7×7 k-mesh, spin-polarised): from 10 s (1 step) to 15 s (3 steps) on 16 vCPUs (AMD EPYC), summing to 37 s.", "r²SCAN+U finite-difference Γ-point phonons with their ground state, 3 runs (14 atoms, 5×5×5 k-mesh, spin-polarised): 54 to 67 s each on 16 vCPUs (AMD EPYC), summing to 3.0 min.", "Together these used 58 vCPU-minutes."]}}